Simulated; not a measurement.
{"formula": "ZnCN2", "space_group": "I-42d", "property": "electric field gradients and quadrupole couplings", "method": {"name": "r²SCAN", "program": "dft", "known_error": "In our tests on 74 crystals, 83 quadrupole couplings of various elements lay typically 10% from the measured ones, and within 25% four times in five, though small ones can be far off."}, "notes": ["The gradients are for atoms at rest. Vzz is the tensor's principal value of largest size. A coupling is the size of eQVzz/h, for the isotope's tabulated quadrupole moment Q (Stone, IAEA, INDC(NDS)-0833, 2021).", "The remaining notes are on the crystal's structure and ground state.", "The gap in r²SCAN is typically 20 to 30% too narrow, by our tests."], "caution": "Some of these results are doubtful; see the notes after them.", "values": {"sites": {"Zn": {"Vzz_1e21_V_per_m2": -2.67, "asymmetry": 0.85, "isotope": "67Zn", "quadrupole_coupling_size_MHz": 7.86, "highest_NQR_line_MHz": 2.13}, "C": {"Vzz_1e21_V_per_m2": -4.09, "asymmetry": 0.04}, "N": {"Vzz_1e21_V_per_m2": 1.75, "asymmetry": 0.67, "Vzz_axis": "towards a neighbouring C", "isotope": "14N", "quadrupole_coupling_size_MHz": 0.863, "highest_NQR_line_MHz": 0.792}}}, "structure": {"cell": {"a": 8.785, "c": 5.412}, "sites": [["Zn", "8d", 0.0464, 0.25, 0.125], ["C", "8d", 0.5686, 0.25, 0.125], ["N", "16e", 0.0724, 0.6913, 0.4201]], "relaxed_in": "r²SCAN", "starting_structure": "a measured one from the Crystallography Open Database"}, "ground_state": {"method": "r²SCAN", "program": "dft", "energy_above_hull_meV_per_atom": 0, "magnetic_order": "none"}, "notes_on_the_results": {"notes": ["By Löwdin's projections, N's p orbital along the axis of Vzz holds 1.39 electrons, and the two across it 1.47 each on average. These counts move charge from anions to cations, so they compare only between sites with like neighbours, and to about 0.03 electron. So small an imbalance says little about the gradient.", "Where the asymmetry is near 1, Vzz's sign and axis say little.", "The remaining notes are on the crystal's structure and ground state.", "Learned potentials relaxed some other structures of this formula and put them higher, and DFT didn't calculate them, so one may still be lower."]}, "run_times": {"this_property": ["r²SCAN single point with electric field gradients (16 atoms, 180 k-points): 7 s on 4 vCPUs (AMD EPYC).", "r²SCAN single point (16 atoms, 180 k-points): 9 s on 4 vCPUs (AMD EPYC).", "Together these used 64 vCPU-seconds."]}}